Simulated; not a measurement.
{"reaction": "AlMe2(acac) → AlMe(acac) + Me", "what": "Loss of Me from (acetylacetonato)dimethylaluminium as a radical, in the gas", "ligands": {"Me": "methyl", "acac": "acetylacetonato"}, "about": "Each species is calculated as one uncharged molecule in vacuum, in its lowest form found, whatever its form in a real solid, liquid or vapour. Molecules are chosen to fill series, and some have never been made.", "series": ["Loss of Me from MMe2(acac) as a radical, in the gas", "Loss of Me from AlMe2Z as a radical, in the gas"], "method": {"program": "The DFT code, in Gaussian basis sets, with all electrons and scalar relativity (X2C).", "structures": "Shapes, conformers and spins were searched with the learned potential OrbMol-v2. The lowest few of each spin were then relaxed in PBE0-D3(BJ), which also gave the harmonic vibrations. That used x2c-TZVPPall on C and H, and the energies' basis on other atoms.", "energies": "Single points on those structures, each with a search for lower electronic states, in x2c-TZVPPall (quadruple zeta from K on) with added diffuse functions, and with no counterpoise correction. Open shells are unrestricted, and so is a singlet where that lowers it. Each species has the spin that is lowest in ωB97M-V, which is the main method. ωB97M(2) is a double hybrid.", "CCSD(T)": "On restricted Hartree–Fock orbitals, in x2c-TZVPPall, plus MP2's change on going to x2c-QZVPPall with added diffuse functions. Hf to Hg instead have cc-pwCVTZ-PP and cc-pwCVQZ-PP, with core potentials. The valence is correlated, with any shells just under it, and the rest is frozen. It isn't extrapolated to a complete basis.", "thermal_terms": "An ideal gas at 1 bar, of rigid rotors with PBE0-D3(BJ)'s unscaled harmonic vibrations. The entropy of modes under about 100 cm⁻¹ is damped by Grimme's formula. Only one conformer counts, so entropies and free energies of floppy molecules are rough. All the methods share these terms, and the spin–orbit shift.", "charges_and_bond_orders": "Intrinsic charges and spin populations come from the DFT code's own form of intrinsic atomic orbitals, and bond orders are Wiberg–Mayer indices in similar orbitals.", "spin_orbit_coupling": "Only degenerate radicals' first-order lowering is counted, from their PBE0 orbitals, or for a free atom from the DFT code's built-in PBE atom."}, "check_against_measurements": "This reaction counts as unchecked, as the check had too few cases like it. On 36 measured main-group bond enthalpies (nearly all to H, halogens or alkyls, and none of them to Ga or In), ωB97M-V is off by a mean of 10 kJ/mol (3.1%), and passes the marks that were set beforehand.", "check_of_the_search": "Of 139 random reactions that were searched again, with 2.5 times the effort and other random starts, 0 of 263 species and 2 of 32 saddles came out over 4 kJ/mol lower. The largest fall in a barrier was 41 kJ/mol (13%). The reaction enthalpies moved by a mean of 0.1 kJ/mol (0.04%). That leaves out 1 whose repeat hadn't ended.", "products_less_reactants": {"enthalpy_at_298_K_kJ_per_mol": {"ωB97M-V": 381.8, "PBE0-D3(BJ)": 354.0, "r²SCAN-D4": 341.3, "ωB97M(2)": 372.8, "CCSD(T)": 365.0}, "agreement": "The 5 values agree on its sign. They span 41 kJ/mol, or 11% of ωB97M-V's.", "its_parts_kJ_per_mol": {"ωB97M-V electronic energy": 394.2, "spin–orbit shift": 0.0, "PBE0-D3(BJ) zero-point energy": -16.4, "heating to 298 K": 4.0}, "PBE0-D3(BJ)_entropy_at_298_K_J_per_mol_K": 161, "ωB97M-V_Gibbs_energy_at_1_bar_kJ_per_mol": {"298 K": 334, "500 K": 300, "700 K": 267}, "D3(BJ)_dispersion's_part_of_PBE0's_value_kJ_per_mol": 7.7}, "the_broken_bond_in_PBE0-D3(BJ)": {"ligand": "Me", "distances_Å": {"Al–C": 1.955}, "bond_order": 0.78, "relaxed_force_constant_N_per_m": 228, "ligand's_intrinsic_charge_e": -0.43, "ligand's_Bader_charge_e": -0.77, "electronic_energy_to_part_the_unrelaxed_fragments_kJ_per_mol": 407, "their_relaxation_afterwards_kJ_per_mol": {"the rest": -1, "the ligand": -40}}, "ceilings_on_the_rate": {"method": "A rough ceiling, as no path was searched: the equilibrium constant, times the rate at which the two products would rejoin if every collision of hard spheres 5 Å across did so, and at most kT/h. A barrier to rejoining, a change of spin or the need to line up makes the real rate lower, perhaps by powers of ten. It's the forward rate alone, in the high-pressure limit, so a small molecule at a reactor's pressure can be far slower, and a surface far faster. The rates aren't checked against measurements, and an error of 10 kJ/mol changes one 8-fold at 300 °C. The methods share their entropies, whose error can be tenfold too, and isn't in the spread.", "200 °C": {"log10_of_the_rate_per_s": {"ωB97M-V": -23.6, "PBE0-D3(BJ)": -20.5, "r²SCAN-D4": -19.1, "ωB97M(2)": -22.6, "CCSD(T)": -21.8}, "spread_across_methods_in_powers_of_ten": 4.5, "in_ωB97M-V": {"set_by": "the products' parting", "ΔH_kJ_per_mol": 382, "log10_of_the_prefactor_of_exp(−ΔH/RT)_per_s": 18.5}}, "300 °C": {"log10_of_the_rate_per_s": {"ωB97M-V": -16.3, "PBE0-D3(BJ)": -13.7, "r²SCAN-D4": -12.6, "ωB97M(2)": -15.4, "CCSD(T)": -14.7}, "spread_across_methods_in_powers_of_ten": 3.7, "in_ωB97M-V": {"set_by": "the products' parting", "ΔH_kJ_per_mol": 381, "log10_of_the_prefactor_of_exp(−ΔH/RT)_per_s": 18.5}}, "400 °C": {"log10_of_the_rate_per_s": {"ωB97M-V": -11.1, "PBE0-D3(BJ)": -9.0, "r²SCAN-D4": -8.0, "ωB97M(2)": -10.4, "CCSD(T)": -9.8}, "spread_across_methods_in_powers_of_ten": 3.1, "in_ωB97M-V": {"set_by": "the products' parting", "ΔH_kJ_per_mol": 380, "log10_of_the_prefactor_of_exp(−ΔH/RT)_per_s": 18.4}}}, "species": [{"species": "AlMe2(acac)", "name": "(acetylacetonato)dimethylaluminium", "formula": "C7H13AlO2", "spin": "singlet", "starts_relaxed": {"by the learned potential": 24, "by DFT, until clearly higher": 1}, "in_PBE0-D3(BJ)": {"bonds_to_the_centre": [{"ligand": "Me", "count": 2, "distances_Å": {"Al–C": 1.955}, "bond_order": 0.78, "relaxed_force_constant_N_per_m": 228, "ligand's_intrinsic_charge_e": -0.43}, {"ligand": "acac", "count": 1, "binds": "by 2 of its 2 possible donor atoms", "distances_Å": {"Al–O": [1.846, 1.847]}, "sum_of_those_bonds'_orders": 0.96, "ligand's_intrinsic_charge_e": -0.39}], "angles_degrees": {"C–Al–C": [122], "C–Al–O": [109], "O–Al–O": [94]}, "centre's_charge_e": {"intrinsic": 1.25, "Bader": 2.42}, "dipole_moment_D": 4.59, "highest_filled_level_eV": -6.67, "orbital_gap_eV": 4.79, "zero_point_energy_kJ_per_mol": 485.5, "entropy_at_298_K_J_per_mol_K": 472, "strongest_harmonic_infrared_bands_[cm⁻¹,km/mol]": [[713, 141], [731, 211], [1445, 240], [1586, 528], [1656, 583]], "atoms_Å": "Al 0.000 0.000 0.000; C -0.153 -1.204 -1.533; H -0.209 -2.254 -1.231; H -1.049 -0.991 -2.124; H 0.701 -1.109 -2.210; C 0.124 1.940 -0.207; H 0.998 2.229 -0.799; H -0.752 2.347 -0.721; H 0.201 2.455 0.755; C -2.440 -1.098 3.159; C -1.182 -0.888 2.384; O -1.328 -0.396 1.221; C 0.052 -1.226 2.941; C 1.265 -1.056 2.270; C 2.548 -1.442 2.926; O 1.367 -0.581 1.095; H -2.956 -0.141 3.263; H -2.257 -1.523 4.143; H -3.101 -1.756 2.592; H 0.071 -1.638 3.938; H 3.201 -0.568 2.969; H 2.401 -1.840 3.927; H 3.053 -2.186 2.306"}}, {"species": "AlMe(acac)", "name": "(acetylacetonato)(methyl)aluminium", "formula": "C6H10AlO2", "spin": "doublet", "⟨S²⟩_in_ωB97M-V": 0.751, "starts_relaxed": {"by the learned potential": 24, "by DFT, until clearly higher": 1}, "in_PBE0-D3(BJ)": {"bonds_to_the_centre": [{"ligand": "Me", "count": 1, "distances_Å": {"Al–C": 1.966}, "bond_order": 0.84, "relaxed_force_constant_N_per_m": 211, "ligand's_intrinsic_charge_e": -0.41}, {"ligand": "acac", "count": 1, "binds": "by 2 of its 2 possible donor atoms", "distances_Å": {"Al–O": [1.852, 1.852]}, "sum_of_those_bonds'_orders": 1.0, "ligand's_intrinsic_charge_e": -0.4}], "angles_degrees": {"C–Al–O": [109], "O–Al–O": [94]}, "centre's_charge_e": {"intrinsic": 0.8, "Bader": 1.67}, "centre's_intrinsic_spin_population": 0.85, "dipole_moment_D": 4.8, "highest_filled_level_eV": -4.2, "orbital_gap_eV": 2.23, "zero_point_energy_kJ_per_mol": 390.9, "entropy_at_298_K_J_per_mol_K": 439, "strongest_harmonic_infrared_bands_[cm⁻¹,km/mol]": [[1386, 69], [1428, 220], [1476, 86], [1580, 440], [1647, 610]], "atoms_Å": "Al 0.000 0.000 0.000; C 0.239 -0.927 1.717; H -0.303 -0.423 2.521; H -0.126 -1.955 1.672; H 1.299 -0.957 1.992; C 2.830 -0.940 -2.879; C 2.105 -0.125 -1.861; O 1.176 -0.727 -1.232; C 2.458 1.208 -1.643; C 1.850 2.009 -0.675; C 2.309 3.411 -0.459; O 0.896 1.619 0.073; H 3.620 -0.381 -3.374; H 3.252 -1.822 -2.393; H 2.114 -1.298 -3.621; H 3.260 1.630 -2.230; H 1.470 4.089 -0.630; H 3.136 3.683 -1.110; H 2.607 3.532 0.584"}}, {"species": "Me", "name": "methyl radical", "formula": "CH3", "smiles": "[CH3]", "spin": "doublet", "⟨S²⟩_in_ωB97M-V": 0.753}], "run_times": ["search over shapes, conformers and spins, with the learned potential OrbMol-v2, 3 runs (4 to 23 atoms): 14 to 100 s each on 4 vCPUs (AMD EPYC).", "PBE0-D3(BJ) relaxations and vibrations, in the DFT code, 2 runs (19 to 23 atoms): 195 to 200 s each on 8 vCPUs (AMD EPYC).", "single points in four functionals, with PBE0's charges and bond orders, in the DFT code, 2 runs (19 to 23 atoms): 138 to 147 s each on 8 vCPUs (AMD EPYC).", "PBE0-D3(BJ) relaxations and vibrations, in the DFT code (4 atoms): 14 s on 4 vCPUs (Intel Xeon).", "single points in four functionals, with PBE0's charges and bond orders, in the DFT code (4 atoms): 15 s on 4 vCPUs (AMD EPYC).", "CCSD(T) in a triple-zeta basis, and MP2 in a quadruple-zeta one, in the DFT code, 2 runs (19 to 23 atoms): 706 to 1,282 s each on 32 vCPUs (AMD EPYC).", "CCSD(T) in a triple-zeta basis, and MP2 in a quadruple-zeta one, in the DFT code, in which at least one calculation stopped for want of memory (19 atoms): 282 s on 16 vCPUs (AMD EPYC).", "CCSD(T) in a triple-zeta basis, and MP2 in a quadruple-zeta one, in the DFT code (4 atoms): 4 s on 4 vCPUs (AMD EPYC).", "PBE0-D3(BJ) single points of the two unrelaxed fragments, in the DFT code (19 atoms): 13 s on 8 vCPUs (AMD EPYC)."]}